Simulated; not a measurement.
{"formula": "K3NS2O6·H2O", "space_group": "P-1", "property": "surface energy and band edges", "of": {"face": "(0 1 0)", "termination": "OH, with O at 0.43 Å beneath it as cut"}, "method": {"name": "r²SCAN on a slab, with HSE06 for the band edges that are marked so", "program": "dft", "known_error": "In our tests on ten faces, ionisation energies were on average 0.4 eV off in HSE06 and 0.8 in r²SCAN, and up to 1.1 and 1.7 too low (MgO), and seven faces' affinities 0.3 and 0.4 eV off on average, and up to 0.9 and 1.2; the surface energy is untested."}, "notes": ["The band edges are the crystal's own, and leave out the face's states in the gap.", "The slab is bare and stoichiometric. A learned potential (PET-OMat) chose its cut and starting positions, from which r²SCAN relaxed it, with its middle held. A reconstruction may have been missed.", "The remaining notes are on the crystal's structure and ground state.", "The gap in r²SCAN is typically 20 to 30% too narrow, by our tests."], "caution": "Some of these results are doubtful; see the notes after them.", "structure": {"cell": {"a": 6.727, "b": 7.881, "c": 8.194, "alpha": 98.49, "beta": 91.01, "gamma": 103.4}, "sites": [["K", "2i", 0.1692, 0.169, 0.4255], ["K", "2i", 0.1839, 0.5537, 0.7601], ["K", "2i", 0.2965, 0.1516, 0.9342], ["N", "2i", 0.2525, 0.6229, 0.1243], ["H", "2i", 0.2719, 0.7962, 0.5253], ["H", "2i", 0.4048, 0.9503, 0.6507], ["S", "2i", 0.1842, 0.8066, 0.1475], ["S", "2i", 0.3547, 0.5611, 0.2777], ["O", "2i", 0.0239, 0.808, 0.2686], ["O", "2i", 0.103, 0.8163, 0.9823], ["O", "2i", 0.2162, 0.5541, 0.4167], ["O", "2i", 0.2652, 0.897, 0.6075], ["O", "2i", 0.3609, 0.9587, 0.1999], ["O", "2i", 0.3805, 0.3838, 0.2141], ["O", "2i", 0.4458, 0.317, 0.6698]], "relaxed_in": "r²SCAN", "starting_structure": "a measured one from the Crystallography Open Database", "slab": {"atoms": 90, "thickness_A": 22.7, "surface_cell": {"a": 6.73, "b": 8.19, "gamma": 89.0}}}, "values": {"surface_energy_J_per_m2": 0.29, "ionisation_energy_eV": 5.89, "electron_affinity_eV": 0.37, "ionisation_energy_hse06_eV": 6.66, "electron_affinity_hse06_eV": 0.11, "filled_surface_states_above_valence_top_eV": 0.27, "tensile_surface_stress_averaged_over_directions_N_per_m": 0.3, "outer_atoms_move_out_from_slab_middle_A": {"H": 0.04, "O": -0.07}}, "ground_state": {"method": "r²SCAN", "program": "dft", "energy_above_hull_meV_per_atom": 92, "magnetic_order": "none"}, "notes_on_the_results": {"notes": ["Relaxing moves H atoms by up to 1.4 Å, so the values are of a face that has rearranged, and may no longer end as it was cut.", "The cut breaks 18.1 K–O (2.75 to 2.96 Å) bonds per nm², besides 3.6 K–O (3.07 Å) contacts and 3.6 H···O (1.91 Å) hydrogen bonds, for the two new faces together."]}, "run_times": {"this_property": ["The learned potential PET-OMat, first guess at the structure, which DFT may not use (30 atoms): 14 s on 4 vCPUs (AMD EPYC).", "The learned potential PET-OMat, screening and relaxations of candidate slabs, 4 runs: from 4.3 min (at most 128 atoms, 1 face) to 18 min (at most 128 atoms, 14 faces) on 16 vCPUs, summing to 37 min.", "r²SCAN relaxation in a fixed cell, 6 runs (cell with vacuum): from 37 s (60 atoms, 6 k-points, 6 steps) to 1.8 min (90 atoms, 9 k-points, 9 steps) on 16 vCPUs (Intel Xeon), summing to 6.2 min.", "r²SCAN single point, 12 runs: from 9 s (30 atoms, 24 k-points) to 38 s (90 atoms, 6 k-points, cell with vacuum) on 16 vCPUs (Intel Xeon), summing to 4.0 min.", "r²SCAN single point with band energies, 3 runs (90 atoms, cell with vacuum): from 93 s (6 k-points, bands at 17 k-points) to 2.0 min (9 k-points, bands at 20 k-points) on 16 vCPUs (Intel Xeon), summing to 5.3 min.", "r²SCAN single point with band energies, 2 runs (30 atoms, 18 k-points, bands at 1 k-point): 15 s each on 4 vCPUs (Intel Xeon).", "HSE06 single point with band energies (30 atoms, 18 k-points, bands at 1 k-point): 28 s on 16 vCPUs (Intel Xeon).", "HSE06 single point, 3 runs (60 atoms, 4 k-points, cell with vacuum): 53 to 64 s each on 16 vCPUs (Intel Xeon), summing to 3.0 min.", "Together these used 15 vCPU-hours.", "These runs were for 3 cuts of its faces together."]}}